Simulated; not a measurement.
{"formula": "In3AsP2", "space_group": "Cc", "property": "Seebeck coefficient against doping and temperature", "of": {"carriers": "electrons"}, "method": {"name": "Boltzmann equation at a constant relaxation time, on HSE06's bands with spin–orbit coupling, as our own script fitted them to its levels and r²SCAN's", "program": "The DFT code and BoltzTraP2 26.3.1", "known_error": "In our tests on 16 doped crystals with gaps under 1 eV in r²SCAN, it missed 66 measured coefficients by 20 μV/K in the median, and nine in ten by under 70."}, "notes": ["BoltzTraP2 interpolated the bands from 381 k-points that symmetry leaves distinct, and misses further points near the edges by about 1 meV.", "Each mass is that of one parabolic band with as many electrons and the same conductivity or Seebeck coefficient.", "The values without an axis are for grains of all orientations side by side. In so low a symmetry the axes are the conductivity's principal ones, which are found anew at each doping and temperature.", "While one sign of carrier conducts, the coefficient depends on how the relaxation time changes with energy, and not on its length. The second set of values has scattering in proportion to the density of states, which in doped crystals missed measurements by more, nearly always falling short, and sometimes had the wrong sign.", "The highest power factor is sought among the dopings of 10¹⁷ to 10²¹ per cm³ that give the coefficient the carriers' own sign, and leave the Fermi level within 0.5 eV of the gap.", "Doping only moves the Fermi level in the static crystal's bands, which is crude at 10²¹ per cm³. Phonon drag and polarons are left out, and whether the crystal can be so doped or so heated isn't calculated."], "caution": "Some of these results are doubtful; see the notes after them.", "values": {"net_doping_per_cm3": [1e+18, 1e+19, 1e+20, 1e+21], "seebeck_coefficient_microvolt_per_K": {"300 K": [-163, -49, null, null], "600 K": [-248, -96, null, null], "900 K": [-306, -137, null, null]}, "seebeck_coefficient_with_scattering_by_density_of_states_microvolt_per_K": {"300 K": [-115, -18, null, null], "600 K": [-189, -44, null, null], "900 K": [-239, -73, null, null]}, "seebeck_coefficient_by_axis_microvolt_per_K": {"best conducting": {"300 K": [-163, -49, null, null], "600 K": [-248, -96, null, null], "900 K": [-306, -137, null, null]}, "second": {"300 K": [-163, -49, null, null], "600 K": [-249, -96, null, null], "900 K": [-306, -137, null, null]}, "third": {"300 K": [-163, -49, null, null], "600 K": [-248, -95, null, null], "900 K": [-305, -137, null, null]}}, "conductivity_over_relaxation_time_1e18_per_ohm_m_s": {"300 K": [0.37, 2.9, null, null], "600 K": [0.34, 2.8, null, null], "900 K": [0.3, 2.6, null, null]}, "conductivity_over_relaxation_time_by_axis_1e18_per_ohm_m_s": {"best conducting": {"300 K": [0.37, 3.0, null, null], "600 K": [0.34, 2.8, null, null], "900 K": [0.3, 2.6, null, null]}, "second": {"300 K": [0.37, 2.9, null, null], "600 K": [0.33, 2.8, null, null], "900 K": [0.3, 2.6, null, null]}, "third": {"300 K": [0.37, 2.9, null, null], "600 K": [0.33, 2.8, null, null], "900 K": [0.3, 2.6, null, null]}}, "undoped_seebeck_coefficient_microvolt_per_K": {"600 K": -626, "900 K": -393}, "undoped_seebeck_coefficient_with_scattering_by_density_of_states_microvolt_per_K": {"600 K": -840, "900 K": -548}, "undoped_seebeck_coefficient_by_axis_microvolt_per_K": {"best conducting": {"600 K": -613, "900 K": -386}, "second": {"600 K": -628, "900 K": -396}, "third": {"600 K": -637, "900 K": -397}}, "undoped_conductivity_over_relaxation_time_1e18_per_ohm_m_s": {"600 K": 0.00017, "900 K": 0.0088}, "undoped_conductivity_over_relaxation_time_by_axis_1e18_per_ohm_m_s": {"best conducting": {"600 K": 0.00017, "900 K": 0.009}, "second": {"600 K": 0.00017, "900 K": 0.0088}, "third": {"600 K": 0.00017, "900 K": 0.0088}}, "undoped_carriers_of_each_sign_per_cm3": {"600 K": 430000000000000.0, "900 K": 2.5e+16}, "fermi_level_above_the_conduction_band_bottom_eV": {"300 K": [0.04, 0.21, null, null], "600 K": [-0.01, 0.2, null, null], "900 K": [-0.07, 0.17, null, null]}, "conductivity_mass_in_electron_masses": {"300 K": [0.076, 0.096, null, null], "600 K": [0.084, 0.1, null, null], "900 K": [0.093, 0.11, null, null]}, "seebeck_mass_in_electron_masses": {"300 K": [0.069, 0.077, null, null], "600 K": [0.072, 0.079, null, null], "900 K": [0.077, 0.083, null, null]}, "highest_power_factor_over_relaxation_time_1e10_W_per_m_K2_s": {"300 K": 1.0, "600 K": 2.7, "900 K": 4.9}, "doping_at_that_power_factor_per_cm3": {"300 K": 1e+18, "600 K": 5e+18, "900 K": 1e+19}, "seebeck_coefficient_at_that_power_factor_microvolt_per_K": {"300 K": -137, "600 K": -135, "900 K": -131}, "gap_of_these_bands_eV": 1.02}, "structure": {"cell": {"a": 7.286, "b": 12.624, "c": 7.284, "beta": 109.45}, "sites": [["In", "4a", 0, 0.083, 0], ["In", "4a", 0.0097, 0.2459, 0.5008], ["In", "4a", 0.0118, 0.4124, 0.0086], ["As", "4a", 0.3821, 0.0842, 0.1275], ["P", "4a", 0.3819, 0.2517, 0.6285], ["P", "4a", 0.3825, 0.417, 0.1282]], "relaxed_in": "r²SCAN+rVV10", "starting_structure": "a calculated one from the Alexandria database"}, "ground_state": {"method": "r²SCAN+rVV10", "program": "dft", "energy_above_hull_meV_per_atom": 2, "magnetic_order": "none"}, "notes_on_the_results": {"notes": ["The bands are r²SCAN's, corrected by a fit to HSE06's own levels at 38 k-points. Near the edges the fit misses a point that is left out of it by about 5 meV, on average.", "The bands have a gap of 1.02 eV, against a gap of 0.71 eV in r²SCAN with spin–orbit coupling.", "Within 0.3 eV of their bottom, the conduction bands have minima at Γ (one valley).", "The undoped values hang on the gap, and the coefficient above all on the assumption that electrons and holes have the same relaxation time. At 600 and 900 K they hold only for a perfect crystal, since a real one's defects can outnumber so few carriers. At 600 K the coefficient can be tens of μV/K off, since the sums count no state over 18 kT from the Fermi level. At 300 K the gap is too wide for the sums to give them.", "A null Seebeck coefficient at one doping is where the Fermi level would lie over 0.5 eV beyond the gap, which wasn't calculated.", "The remaining notes are on the crystal's structure and ground state.", "At its size, the gap in r²SCAN+rVV10 is typically 20 to 40% too narrow, by our tests, and can be under half the real one."]}, "run_times": {"this_property": ["r²SCAN single point, 2 runs (12 atoms): 7 s (36 k-points) and 27 s (5×5×5 k-mesh) on 4 vCPUs.", "r²SCAN single point with band energies (12 atoms, 80 k-points, bands at 129 k-points): 39 s on 4 vCPUs (AMD EPYC 9R45).", "r²SCAN single point with band energies (12 atoms, 80 k-points, bands at 5 k-points): 8 s on 16 vCPUs (Intel Xeon).", "r²SCAN+SOC single point with band energies, 7 runs (12 atoms, 4×4×4 k-mesh): from 29 s (bands at 8 k-points) to 92 s (bands at 107 k-points) on 16 vCPUs (AMD EPYC), summing to 7.2 min.", "Gaussian-process model of a hybrid's correction to the bands, 3 runs: 1 to 3 s each on 4 vCPUs (AMD EPYC), summing to 5 s.", "HSE06+SOC single point with band energies, 2 runs (12 atoms, 18 k-points, light settings): 5.1 min (bands at 12 k-points) and 7.1 min (bands at 18 k-points) on 16 vCPUs (AMD EPYC).", "BoltzTraP2, band interpolation and Boltzmann transport (12 atoms, 14 bands, 381 irreducible k-points): 16 s on 4 vCPUs (AMD EPYC).", "BoltzTraP2, band interpolation and search for valleys (12 atoms, 14 bands, 381 irreducible k-points): 12 s on 4 vCPUs (AMD EPYC).", "Together these used 5.3 vCPU-hours."]}}